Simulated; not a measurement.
{"formula": "BiGa2AlSe6", "space_group": "C2/c", "property": "Bader charges", "method": {"name": "r²SCAN+rVV10, with Bader's analysis of the density", "program": "our DFT code", "known_error": "In our tests on over 100 crystals, our DFT code's and VASP's mean charges of an element differed by 0.01 e in the median, and by about 0.3 e at most, in perchlorates, where our DFT code's match a calculation with all the electrons."}, "notes": ["Sites are numbered by element in the order of the structure's list, and are given only where an element's atoms differ by 0.05 e or more.", "A Bader charge is not an oxidation state: in a salt it's usually smaller, and in an alloy it also counts how the atoms share the space.", "Our own script averages the atoms' charges, and gives any maximum of the density on a bond between two like atoms of a non-metal or metalloid to those atoms.", "The values leave out spin–orbit coupling.", "The remaining notes are on the crystal's structure and ground state.", "Without spin–orbit coupling, the gap in r²SCAN+rVV10 of a compound of Pb, Bi or Po can be far wider than the real one, as it is in PbTe and Bi₂Te₃.", "With spin–orbit coupling a gap in r²SCAN+rVV10 is usually too narrow, so it needn't be nearer the real one than the gap without."], "caution": "The crystal's structure or ground state is in some doubt; see the notes after the results.", "structure": {"cell": {"a": 13.702, "b": 13.031, "c": 6.936, "beta": 113.03}, "sites": [["Bi", "4e", 0, 0.0886, 0.25], ["Ga", "8f", 0.0728, 0.4115, 0.1234], ["Al", "4e", 0, 0.8216, 0.25], ["Se", "8f", 0.1229, 0.4275, 0.5077], ["Se", "8f", 0.1279, 0.2489, 0.0686], ["Se", "8f", 0.128, 0.0672, 0.6964]], "relaxed_in": "r²SCAN+rVV10", "starting_structure": "a calculated one from the Alexandria database"}, "values": {"mean_charges_e": {"Bi": 1.15, "Ga": 1.07, "Al": 2.2, "Se": -0.92}, "charges_of_unlike_sites_e": {"Se1": -0.73, "Se2": -1.01, "Se3": -1.01}, "mean_basin_volumes_Å3": {"Bi": 25.7, "Ga": 14.5, "Al": 6.6, "Se": 36.9}}, "ground_state": {"method": "r²SCAN+rVV10", "program": "our DFT code", "energy_above_hull_meV_per_atom": 65, "magnetic_order": "none"}, "notes_on_the_results": {"notes": ["The remaining notes are on the crystal's structure and ground state.", "The ground state's band edges weren't searched for again with spin–orbit coupling, so its gap with that may be too wide."]}, "run_times": {"this_property": ["Our DFT code, r²SCAN+rVV10 single point with Bader charges (20 atoms, 75 k-points): 24 s on 16 vCPUs (AMD EPYC)."]}}